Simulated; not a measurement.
{"formula": "Pd3Sn2As", "space_group": "Cmc2_1", "property": "plasma frequency and Fermi velocity", "method": {"name": "r²SCAN", "program": "The DFT code and BoltzTraP2 26.3.1", "known_error": "In our tests on 28 metals, its plasma frequencies missed the measured ones by 13% in the median and were mostly too high, most of all in the magnets Fe and FeSn, at 1.7 and 2.6 times the measured."}, "notes": ["BoltzTraP2 interpolated the bands from 1080 irreducible k-points. The sums over the Fermi surface are at 300 K, without spin–orbit coupling. The plasma frequency is Drude's, unscreened. All electrons are taken to have one mean free path λ, which isn't calculated. Correlations that make electrons heavier are left out."], "values": {"plasma_frequency_eV": 3.8, "rms_fermi_velocity_1e5_m_per_s": 5.8, "resistivity_times_mean_free_path_1e-16_ohm_m2": 21.5, "lowest_plasma_frequency_eV": 3.47, "highest_plasma_frequency_eV": 4.11, "resistivity_times_mean_free_path_along_best_axis_1e-16_ohm_m2": 20.0, "resistivity_times_mean_free_path_along_worst_axis_1e-16_ohm_m2": 23.5}, "structure": {"cell": {"a": 11.662, "b": 6.879, "c": 5.668}, "sites": [["Pd", "4a", 0, 0.0467, 0], ["Pd", "8b", 0.1349, 0.4597, 0.0095], ["Sn", "8b", 0.1761, 0.1655, 0.7159], ["As", "4a", 0, 0.3005, 0.3102]], "relaxed_in": "r²SCAN", "starting_structure": "a calculated one, made by putting other elements into a structure from the Materials Project or the Crystallography Open Database and relaxing it with the learned potential PET-OMat"}, "ground_state": {"method": "r²SCAN", "program": "dft", "energy_above_hull_meV_per_atom": 27, "magnetic_order": "none"}, "notes_on_the_results": {"notes": ["The plasma frequency is 4.11 eV along b, 3.79 along a and 3.47 along c, with a root mean square of 3.80. On their own k-mesh, these sums have 0.31 states per eV and atom at the Fermi level.", "The resistivity times λ is 20.0 × 10⁻¹⁶ Ω m² along b, 21.3 along a and 23.5 along c, with a harmonic mean of 21.5."]}, "run_times": {"this_property": ["r²SCAN single point with band energies, 8 runs (12 atoms, 192 k-points): from 16 s (bands at 68 k-points) to 63 s (bands at 320 k-points) on 16 vCPUs (AMD EPYC), summing to 5.2 min.", "BoltzTraP2, band interpolation and Boltzmann transport, 4 runs (12 atoms, 6 bands): from 4 s (173 irreducible k-points) to 9 s (1,080 irreducible k-points) on 4 vCPUs (AMD EPYC), summing to 26 s.", "Together these used 84 vCPU-minutes."]}}